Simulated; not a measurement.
{"molecule": "CHF2CF2CHF2", "what": "The cross section and rate for the ionisation of 1,1,2,2,3,3-hexafluoropropane by electrons, with its polarisability, in the gas", "formula": "C3H2F6", "smiles": "FC(F)C(F)(F)C(F)F", "about": "Each species is calculated as one molecule in vacuum, in its lowest form found. Molecules are chosen to fill series, and some have never been made.", "series": ["The ions of fluoropropanes, in the gas"], "method": {"structure": "The lowest form found of the neutral, a singlet, from starts that the learned potential OrbMol-v2 proposed. It was relaxed in ωB97X-D3(BJ), in PySCF.", "cross_section": "The binary-encounter-Bethe (BEB) model of Kim and Rudd (Phys. Rev. A 50, 3954), a formula with no fitted constant, on the binding and kinetic energies of Hartree–Fock orbitals from PySCF 2.15.1. Those are in def2-TZVP. The level with the largest share (99%) of the orbital that ωB97X-D3(BJ)'s ion lacks is moved to ωB97M-V's vertical ionisation energy, as is any that lies above that, and the others keep Hartree–Fock's energies, which are often too deep. The rates depend strongly on those levels, so they're rougher than the peak. It's the total over all the ions that a collision gives, but leaves out excitation followed by autoionisation. Orbitals of like energies are listed together.", "on_G₀W₀'s_levels": "The same sum, on ωB97X-D3(BJ)'s orbitals in that basis, with their binding energies from PySCF's G₀W₀ (density-fitted, by analytic continuation), and with no level moved. Each estimates a band of the photoelectron spectrum, without spin–orbit coupling, though beyond about 20 eV a real band often breaks up into satellites. Levels that DFT puts deeper than 40 eV only keep DFT's energies, and are marked so. A level's make-up is Löwdin's, in the free atoms' orbitals.", "dipole_and_polarisability": "ωB97M-V without its VV10 term, in PySCF, with all electrons in x2c-TZVPPall and diffuse functions. The polarisability is the electronic part alone, from the dipole in small static fields."}, "checks_against_measurements": ["On 13 measured peak cross sections of main-group molecules (etchants, CO2 and halides of Si, Ga, Ge and Sn), BEB on Hartree–Fock's levels is off by a mean of 1.54 Å² (20.6%), and it misses the limits that were set beforehand (20% in values, 50% in their differences, and 85% of those with the right sign). Its mean signed error is -9.8%, and its largest is 3.71 Å². Its differences between related molecules are 38% off, and 10 of the 11 that are clearly not zero have the right sign. On those 13, BEB on G₀W₀'s levels is off by 22.7%, and misses the limits too. On 7 more (alcohols, oxides of nitrogen and C2H2), which are too few to judge, the two are off by 12.5% and 20.6%, or 16.1% and 19.5% with a rough value for SiMe4.", "The rates, and the cross sections away from the peak, aren't checked.", "On 240 measured photoelectron bands up to 20 eV, of 50 small closed-shell molecules with no metal (matched in order), G₀W₀ is off by a mean of 0.24 eV (1.6%) and at most 1.0 eV, which passes the limit of 3% that was set beforehand. On 58 measured first bands of closed shells, many with heavy atoms, G₀W₀ is off by a mean of 0.15 eV (1.3%) and at most 0.5 eV, which passes the limit of 3% that was set beforehand. Radicals' aren't checked.", "On 16 measured polarisabilities (of hydrides, halides, three metallocenes and OsO4), ωB97M-V is off by a mean of 0.31 Å³ (3.6%), which passes the limit of 6% that was set beforehand, as do its trends. Its mean signed error is -2.2%, and its largest is 0.93 Å³. Its differences between related molecules are 11% off, and 23 of the 23 that are clearly not zero have the right sign."], "doubts": ["Some of these results are doubtful; see the notes after them."], "vertical_ionisation_energy_eV": {"ωB97M-V": 12.53, "PBE0-D3(BJ)": 12.21, "r²SCAN-D4": 11.67, "B2GP-PLYP-D3(BJ)": 12.64, "CCSD(T)": 12.92}, "Hartree–Fock_orbitals_[binding_eV,kinetic_eV,electrons]": [[14.5, 69.4, 2, "moved to the ionisation energy"], [16.0, 67.0, 2], [17.3, 74.3, 2], [17.7, 80.9, 2], [18.2, 92.1, 6], [19.0, 88.5, 6], [19.8, 83.9, 4], [21.2, 76.9, 4], [21.5, 77.3, 2], [22.2, 61.6, 2], [22.7, 69.3, 4], [23.3, 56.3, 2], [25.1, 72.5, 2], [27.5, 63.4, 2], [30.3, 60.5, 2], [44.6, 105.3, 6], [46.3, 95.0, 6], [311.7, 436.2, 6], [716.9, 1013.4, 12]], "BEB_cross_section_Å²": {"15 eV": 0.118, "20 eV": 0.691, "30 eV": 3.53, "50 eV": 7.36, "70 eV": 9.15, "100 eV": 10.1, "200 eV": 9.55, "500 eV": 6.44, "1000 eV": 4.13}, "its_peak": {"eV": 122, "Å²": 10.2}, "BEB_rate_coefficient_for_Maxwellian_electrons_m³_per_s": {"kT = 2 eV": {"value": 2e-17, "with_the_methods'_highest_and_lowest_ionisation_energies": [1.7e-17, 2.9e-17]}, "kT = 3 eV": {"value": 3e-16, "with_the_methods'_highest_and_lowest_ionisation_energies": [2.8e-16, 3.7e-16]}, "kT = 5 eV": {"value": 3.7e-15, "with_the_methods'_highest_and_lowest_ionisation_energies": [3.6e-15, 4.1e-15]}, "kT = 10 eV": {"value": 3.4e-14, "with_the_methods'_highest_and_lowest_ionisation_energies": [3.4e-14, 3.6e-14]}}, "on_G₀W₀'s_levels": {"G₀W₀_levels_[binding_eV,kinetic_eV,electrons,make-up]": [[13.1, 75.4, 2, "59% F 2p, 30% C 2p"], [14.4, 73.8, 2, "62% F 2p"], [15.7, 85.3, 4, "86% F 2p"], [15.9, 92.0, 6, "97% F 2p"], [16.5, 89.0, 6, "99% F 2p"], [17.4, 83.5, 4, "96% F 2p"], [19.3, 76.5, 4, "74% F 2p"], [19.6, 76.6, 2, "75% F 2p"], [20.1, 58.4, 2, "53% F 2p, 31% C 2p"], [20.6, 70.3, 4, "65% F 2p, 24% C 2p"], [21.0, 51.9, 2, "44% C 2p, 43% F 2p"], [22.7, 74.8, 2, "54% F 2p"], [24.6, 65.4, 2, "30% F 2p, 27% C 2s"], [26.7, 63.0, 2, "36% C 2s, 23% C 2p"], [38.6, 105.8, 6, "82% F 2s"], [40.1, 95.9, 4, "74% F 2s"], [40.7, 89.1, 2, "69% F 2s, 21% C 2s"], [285.1, 435.7, 6, "99% C 1s", "DFT's"], [675.0, 1012.8, 12, "100% F 1s", "DFT's"]], "BEB_cross_section_Å²": {"15 eV": 0.0956, "20 eV": 1.3, "30 eV": 4.93, "50 eV": 9.21, "70 eV": 11.1, "100 eV": 12.0, "200 eV": 11.1, "500 eV": 7.39, "1000 eV": 4.71}, "its_peak": {"eV": 114, "Å²": 12.1}, "BEB_rate_coefficient_for_Maxwellian_electrons_m³_per_s": {"kT = 2 eV": 2.7e-17, "kT = 3 eV": 4.6e-16, "kT = 5 eV": 5.5e-15, "kT = 10 eV": 4.7e-14}, "agreement": "Its first level, at 13.07 eV, is 4% above ωB97M-V's vertical ionisation energy. Its peak is 18% above that on Hartree–Fock's levels, and its rate at kT = 3 eV is 54% above theirs."}, "in_ωB97M-V": {"dipole_moment_D": 1.58, "mean_polarisability_Å³": 6.54}, "atoms_in_ωB97X-D3(BJ)_Å": "F 0.000 0.000 0.000; C 0.026 -0.600 1.219; F -1.001 -1.470 1.292; C 1.351 -1.368 1.356; F 1.420 -1.861 2.612; F 1.375 -2.399 0.485; C 2.576 -0.481 1.077; F 3.696 -1.163 1.388; F 2.502 0.618 1.873; H -0.081 0.158 1.998; H 2.615 -0.168 0.032", "notes_on_the_results": {"doubts": ["ωB97M-V is 0.39 eV from CCSD(T) for the vertical ionisation energy, so the main value is unsure."]}, "run_times": ["ωB97X-D3(BJ) relaxations of a neutral species, with its vibrations, and its single points in four functionals and with spin–orbit coupling, and its ions at that structure, its Hartree–Fock orbitals and its dipole in small fields, in PySCF (11 atoms): 562 s on 8 vCPUs (AMD EPYC).", "ωB97X-D3(BJ) single points of a neutral and its cation, with the neutral's Hartree–Fock orbitals and G0W0 levels, in PySCF (11 atoms): 68 s on 8 vCPUs (Intel Xeon)."]}